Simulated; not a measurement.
{"formula": "Rb2PdBr4Cl2", "space_group": "I4/mmm", "property": "relaxed structure and formation energy", "method": {"name": "r²SCAN+rVV10", "program": "dft"}, "notes": ["A learned potential took the relaxation's first steps, and DFT finished it. No distortion of lower symmetry was looked for, except any that an order of spins or orbitals brings, so the crystal may be unstable against one.", "The hull is built from a list of measured and predicted phases of these elements, in the same method. Most of those were relaxed by a learned potential and then loosely by DFT, which in a few left the potential's cell as it was.", "In our tests the cohesive energies of 22 transition metals missed by 0.4 eV per atom on average, and a compound carries its elements' errors in proportion.", "The formation energy is relative to bcc Rb, fcc Pd (ferromagnetic in r²SCAN+rVV10, unlike the real metal; the moments lower that metal by about 10 meV per Pd atom), solid Br₂ and Cl₂ molecules.", "Our list of phases has no other structure of this formula, so none was compared."], "caution": "Some of these results are doubtful; see the notes after them.", "values": {"formation_energy_eV_per_atom": -1.262, "energy_above_hull_meV_per_atom": 4, "cohesive_energy_eV_per_atom": 2.89, "band_gap_eV": 0.5, "gap_is_direct": false, "least_direct_gap_eV": 0.63, "density_g_per_cm3": 4.24, "volume_Å3_per_atom": 29.06, "magnetic_order": "none", "dimensions_of_bonding": 3, "is_polar": false, "nearest_neighbours_Å": {"Pd–Cl": 2.34, "Pd–Br": 2.48, "Rb–Cl": 3.59}, "neighbours": {"Rb": "4 Cl at 3.59 Å and 8 Br at 3.59 Å [RbCl₄Br₈ cuboctahedron]", "Pd": "2 Cl at 2.34 Å and 4 Br at 2.48 Å [PdCl₂Br₄ octahedron]", "Br": "1 Pd at 2.48 Å and 4 Rb at 3.59 Å", "Cl": "1 Pd at 2.34 Å and 4 Rb at 3.59 Å"}, "lowest_mixture_of_other_formulas": [{"formula": "Rb2PdBr6", "space_group": "Fm-3m", "share_of_atoms": 0.667, "formation_energy_eV_per_atom": -1.149, "structure_is_from": "the Materials Project"}, {"formula": "Rb2PdCl6", "space_group": "Fm-3m", "share_of_atoms": 0.333, "formation_energy_eV_per_atom": -1.499, "structure_is_from": "the Materials Project"}], "energy_above_that_mixture_meV_per_atom": 4}, "structure": {"cell": {"a": 7.169, "c": 10.181}, "sites": [["Rb", "4d", 0, 0.5, 0.25], ["Pd", "2a", 0, 0, 0], ["Br", "8h", 0.2448, 0.2448, 0], ["Cl", "4e", 0, 0, 0.2294]], "relaxed_in": "r²SCAN+rVV10", "before_relaxation": {"source": "a calculated one from the Alexandria database", "space_group": "I4/mmm", "cell": {"a": 7.41, "c": 10.643}, "sites": [["Rb", "4d", 0, 0.5, 0.25], ["Pd", "2a", 0, 0, 0], ["Br", "8h", 0.2396, 0.2396, 0], ["Cl", "4e", 0, 0, 0.2214]]}}, "notes_on_the_results": {"notes": ["With a gap as narrow as this crystal's, r²SCAN+rVV10 can put the wrong valley lowest, as it does in Ge.", "No moments survive from a start with parallel spins.", "The band gap is indirect, from Γ to the zone-boundary point k = (0.5, 0.5, 0). The least direct gap lies at the zone-boundary point k = (0, 0, 1). Here k is in the reciprocal axes of the conventional cell.", "In r²SCAN+rVV10, a gap as narrow as this crystal's is often half the real one, or less."], "on_the_method": {"known_error": "On compounds with a large volume per atom in our tests, it missed measured formation enthalpies by 0.06 eV per atom and volumes by 1.7% on average. Its competing phases and elements may have used any of our builds. Put on one zero, their energies agreed within 0.13 meV per atom in nine of ten, but about one magnetic run in fifty ended in another state."}}, "run_times": {"relaxation_and_ground_state": ["The learned potential PET-MAD, first guess at the structure, which DFT may not use (9 atoms): 18 s on 4 vCPUs (AMD EPYC).", "r²SCAN+rVV10 single point, 3 runs (9 atoms): from 7 s (6×6×6 k-mesh) to 9 s (75 k-points, spin-polarised) on 4 vCPUs (AMD EPYC), summing to 24 s.", "r²SCAN+rVV10 relaxation (9 atoms, 75 k-points, 6 steps): 12 s on 4 vCPUs (AMD EPYC).", "r²SCAN+rVV10 single point with band energies (9 atoms, 5×5×5 k-mesh, bands at 61 k-points): 6 s on 16 vCPUs (AMD EPYC).", "r²SCAN+rVV10 single point with band energies (9 atoms, 5×5×5 k-mesh, bands at 10 k-points): 13 s on 4 vCPUs (Intel Xeon).", "Together these used 6.1 vCPU-minutes."]}}